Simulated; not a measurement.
{"material": "Cr(110) on V-ended V₂AlC(0001) (211 MAX structure)", "family": "metal films on conducting carbides and nitrides", "design": {"metal": "Cr(110)", "substrate": "V2AlC(0001):V"}, "interface": "Cr(110) on V-ended V₂AlC(0001) (211 MAX structure)", "metal_structure": "bcc", "model": "A clean film on a clean face, at 0 K. It is strained to a common cell with at least six of its atoms to a layer, and never to a smaller one or a multiple of that, even where the two lattices match, so it usually meets the face at many different sites. The work of adhesion is the work to part them, or twice the metal's surface energy if that is less. The contact angle follows from it by the Young–Dupré equation.", "method": "r²SCAN+rVV10 with PAW at 450 eV, in our DFT code. The learned potential PET-MAD searched for the face's reconstruction and the film's placing, and DFT relaxed the lowest that it found, with the ceramic's lower half held and the film's outer layers rigid. There is no dipole correction. Each material's crystal and surface energy, and an insulator's band edges, were calculated once beforehand, and aren't among this design's timed runs.", "check_against_measurements": {"summary": "The work of adhesion was compared with published wetting, mostly read at second hand (Samsonov 1980, Xiao 1996, Nicholas 1998, Frage 2002, and others). Nearly all is of liquid drops, whose works were divided by 0.78, the median ratio of the liquids' measured tensions to the calculated surface energies. Only six pairs on these crystals were scored, too few for a verdict. Changes between Ag, Cu, Co and Ni on TiN were 0.89 J/m² off, against 1.68 for predicting none. The one change of substrate was 2.7 J/m² off, against a single doubtful angle for Co on ZrN, so the least change is supported only for a change of metal. On TiN and TiC, Ag, Cu, Co and Sn came out 0.5 to 1.2 J/m² too high. Pairs that reacted in the laboratory or were disputed were left out, though some are allowed here, such as Co on TiC. The angle was not scored, and the height is unchecked. Those six are all on the rock salt structure. Two that were found later, Cu on Mo₂C and Ag on Ti₂SnC, were missed by 0.1 and 0.2 J/m². The second was calculated to wet fully, so its value is just twice silver's surface energy. The other structures are unchecked, as are films of Sb, Bi and compounds.", "properties": {"work of adhesion": {"bar": "missed, with an error in a change of 1.30 J/m² where at most 0.45 was allowed, on 4 independent changes where 8 were needed", "least_change_taken_as_resolved": "1.5 J/m²"}}}, "warnings": ["This face's ending names its highest atoms, or an ionic crystal's highest cation, which needn't make up its whole outer plane.", "This method makes chromium far too magnetic, with 2.4 to 2.8 μB inside test films and a lattice constant of 2.945 Å in our DFT code, and 2.7 μB and 2.950 Å for the crystal in VASP, against a measured 0.62 μB and 2.884 Å (as quoted by Harris-Lee et al. 2021, arXiv:2103.02532). Held nonmagnetic, in cells of other strains, its surface energy was a quarter higher, and its work to part about 0.1 J/m² higher on three oxides and 1.0 higher on one nitride. So its values needn't be real chromium's.", "The pair was screened for reactions by a potential with no spin, which can miss this metal's."], "caution": "Some of these results are doubtful; see the notes after them.", "work_of_adhesion_J_per_m2": 5.06, "work_to_part_J_per_m2": 5.06, "work_to_part_before_sides_relax_J_per_m2": 5.19, "work_to_part_by_PET_MAD_J_per_m2": 5.84, "given_back_as_sides_relax_J_per_m2": {"film": 0.04, "ceramic": 0.09}, "contact_angle_degrees": 52, "metal_surface_energy_J_per_m2": 3.13, "ceramic_surface_energy_mean_of_both_faces_J_per_m2": 2.72, "first_layer_above_highest_ceramic_atom_angstrom": 2.25, "first_layer_to_nearest_ceramic_atom": {"Cr–Al": {"least_angstrom": 6.73, "mean_angstrom": 6.77, "film_atoms": 12, "film_atoms_near_the_least": 12, "near_means_within_angstrom": 0.35}, "Cr–V": {"least_angstrom": 2.43, "mean_angstrom": 2.55, "film_atoms": 12, "film_atoms_near_the_least": 12, "near_means_within_angstrom": 0.35}, "Cr–C": {"least_angstrom": 3.42, "mean_angstrom": 3.55, "film_atoms": 12, "film_atoms_near_the_least": 12, "near_means_within_angstrom": 0.35}}, "in_the_top_angstrom_of_a_cell_of_the_bare_face": "1 V", "area_angstrom2": 71.8, "film_principal_strains": [-0.0019, -0.0221], "angle_as_laid_between_film_shortest_in_plane_bond_and_face_shortest_repeat_degrees": 19.1, "k_mesh": [5, 2, 1], "crystals": ["V₂AlC is indexed in P63/mmc, with a = 2.880 Å, c = 13.098 Å, as DFT relaxed it. It started from the Materials Project's entry mp-1025497, which PET-MAD relaxed first."], "structure_relaxed_by_PET_MAD": {"cell_angstrom": [[-0.0, 4.988, 0.0], [-14.4, 0.0, 0.0], [0.0, 0.0, 30.204]], "elements": ["Al", "Al", "Al", "Al", "Al", "Al", "Al", "Al", "Al", "Al", "V", "V", "V", "V", "V", "V", "V", "V", "V", "V", "C", "C", "C", "C", "C", "C", "C", "C", "C", "C", "V", "V", "V", "V", "V", "V", "V", "V", "V", "V", "Al", "Al", "Al", "Al", "Al", "Al", "Al", "Al", "Al", "Al", "V", "V", "V", "V", "V", "V", "V", "V", "V", "V", "C", "C", "C", "C", "C", "C", "C", "C", "C", "C", "V", "V", "V", "V", "V", "V", "V", "V", "V", "V", "Cr", "Cr", "Cr", "Cr", "Cr", "Cr", "Cr", "Cr", "Cr", "Cr", "Cr", "Cr", "Cr", "Cr", "Cr", "Cr", "Cr", "Cr", "Cr", "Cr", "Cr", "Cr", "Cr", "Cr", "Cr", "Cr", "Cr", "Cr", "Cr", "Cr", "Cr", "Cr", "Cr", "Cr", "Cr", "Cr", "Cr", "Cr", "Cr", "Cr", "Cr", "Cr", "Cr", "Cr", "Cr", "Cr", "Cr", "Cr"], "positions_angstrom": [[-11.519, 1.662, 5.5], [-12.959, 4.156, 5.5], [-8.639, 1.662, 5.5], [-10.079, 4.156, 5.5], [-5.759, 1.662, 5.5], [-7.199, 4.156, 5.5], [-2.879, 1.662, 5.5], [-4.319, 4.156, 5.5], [-14.399, 1.662, 5.5], [-1.439, 4.156, 5.5], [-10.08, 0.832, 7.651], [-11.52, 3.326, 7.651], [-7.2, 0.832, 7.651], [-8.64, 3.326, 7.651], [-4.32, 0.832, 7.651], [-5.76, 3.326, 7.651], [-1.44, 0.832, 7.651], [-2.88, 3.326, 7.651], [-12.96, 0.832, 7.651], [-0.0, 3.326, 7.651], [-11.52, 4.988, 8.779], [-12.96, 2.494, 8.779], [-8.64, 4.988, 8.779], [-10.08, 2.494, 8.779], [-5.76, 4.988, 8.779], [-7.2, 2.494, 8.779], [-2.88, 4.988, 8.779], [-4.32, 2.494, 8.779], [-0.0, 4.988, 8.779], [-1.44, 2.494, 8.779], [-11.52, 1.663, 9.905], [-12.96, 4.157, 9.905], [-8.64, 1.663, 9.905], [-10.08, 4.157, 9.905], [-5.76, 1.663, 9.905], [-7.2, 4.157, 9.905], [-2.88, 1.663, 9.905], [-4.32, 4.157, 9.905], [0.0, 1.663, 9.905], [-1.44, 4.157, 9.905], [-10.082, 0.831, 12.071], [-11.523, 3.322, 12.075], [-7.199, 0.832, 12.074], [-8.644, 3.326, 12.071], [-4.323, 0.828, 12.075], [-5.759, 3.32, 12.075], [-1.444, 0.832, 12.071], [-2.882, 3.325, 12.071], [-12.959, 0.826, 12.075], [0.0, 3.326, 12.074], [-11.511, 1.653, 14.255], [-12.96, 4.144, 14.253], [-8.639, 1.666, 14.242], [-10.092, 4.16, 14.254], [-5.76, 1.65, 14.253], [-7.195, 4.152, 14.244], [-2.892, 1.666, 14.254], [-4.311, 4.147, 14.255], [0.005, 1.658, 14.244], [-1.439, 4.16, 14.242], [-11.494, 4.985, 15.391], [-12.967, 2.459, 15.365], [-8.631, 4.996, 15.338], [-10.098, 2.51, 15.37], [-5.768, 4.953, 15.365], [-7.215, 2.49, 15.372], [-2.898, 5.004, 15.37], [-4.294, 2.491, 15.391], [-0.015, 4.984, 15.372], [-1.431, 2.501, 15.338], [-10.009, 0.87, 16.525], [-11.584, 3.314, 16.536], [-7.19, 0.82, 16.538], [-8.663, 3.346, 16.481], [-4.384, 0.82, 16.536], [-5.749, 3.26, 16.494], [-1.463, 0.852, 16.481], [-2.809, 3.364, 16.525], [-12.949, 0.766, 16.494], [0.009, 3.315, 16.538], [-15.56, 4.823, 18.668], [-13.141, 6.634, 18.698], [-18.068, 8.175, 18.712], [-22.725, 4.862, 18.685], [-20.358, 6.588, 18.68], [-25.027, 8.216, 18.71], [-15.525, 7.356, 18.685], [-13.158, 4.094, 18.68], [-17.828, 5.722, 18.71], [-22.76, 7.317, 18.668], [-20.341, 4.14, 18.698], [-25.268, 5.681, 18.712], [-16.729, 6.544, 20.644], [-14.353, 8.218, 20.658], [-19.146, 4.909, 20.668], [-23.943, 6.526, 20.667], [-21.544, 8.21, 20.67], [-26.356, 4.884, 20.649], [-14.344, 5.716, 20.67], [-26.346, 7.403, 20.668], [-16.743, 4.032, 20.667], [-21.553, 5.724, 20.658], [-19.156, 7.378, 20.649], [-23.929, 4.05, 20.644], [-15.547, 4.885, 22.621], [-13.147, 6.548, 22.621], [-17.947, 8.21, 22.621], [-22.747, 4.885, 22.621], [-20.347, 6.548, 22.621], [-25.147, 8.21, 22.621], [-15.547, 7.379, 22.621], [-13.147, 4.053, 22.621], [-17.947, 5.716, 22.621], [-22.747, 7.379, 22.621], [-20.347, 4.053, 22.621], [-25.147, 5.716, 22.621], [-16.747, 6.548, 24.704], [-14.347, 8.21, 24.704], [-19.147, 4.885, 24.704], [-23.947, 6.548, 24.704], [-21.547, 8.21, 24.704], [-26.347, 4.885, 24.704], [-14.347, 5.716, 24.704], [-26.347, 7.379, 24.704], [-16.747, 4.053, 24.704], [-21.547, 5.716, 24.704], [-19.147, 7.379, 24.704], [-23.947, 4.053, 24.704]]}, "structure_relaxed_by_DFT": {"cell_angstrom": [[-0.0, 4.988, 0.0], [-14.4, 0.0, 0.0], [0.0, 0.0, 30.204]], "elements": ["Al", "Al", "Al", "Al", "Al", "Al", "Al", "Al", "Al", "Al", "V", "V", "V", "V", "V", "V", "V", "V", "V", "V", "C", "C", "C", "C", "C", "C", "C", "C", "C", "C", "V", "V", "V", "V", "V", "V", "V", "V", "V", "V", "Al", "Al", "Al", "Al", "Al", "Al", "Al", "Al", "Al", "Al", "V", "V", "V", "V", "V", "V", "V", "V", "V", "V", "C", "C", "C", "C", "C", "C", "C", "C", "C", "C", "V", "V", "V", "V", "V", "V", "V", "V", "V", "V", "Cr", "Cr", "Cr", "Cr", "Cr", "Cr", "Cr", "Cr", "Cr", "Cr", "Cr", "Cr", "Cr", "Cr", "Cr", "Cr", "Cr", "Cr", "Cr", "Cr", "Cr", "Cr", "Cr", "Cr", "Cr", "Cr", "Cr", "Cr", "Cr", "Cr", "Cr", "Cr", "Cr", "Cr", "Cr", "Cr", "Cr", "Cr", "Cr", "Cr", "Cr", "Cr", "Cr", "Cr", "Cr", "Cr", "Cr", "Cr"], "positions_angstrom": [[-11.519, 1.662, 5.5], [-12.959, 4.156, 5.5], [-8.639, 1.662, 5.5], [-10.079, 4.156, 5.5], [-5.759, 1.662, 5.5], [-7.199, 4.156, 5.5], [-2.879, 1.662, 5.5], [-4.319, 4.156, 5.5], [-14.399, 1.662, 5.5], [-1.439, 4.156, 5.5], [-10.08, 0.832, 7.651], [-11.52, 3.326, 7.651], [-7.2, 0.832, 7.651], [-8.64, 3.326, 7.651], [-4.32, 0.832, 7.651], [-5.76, 3.326, 7.651], [-1.44, 0.832, 7.651], [-2.88, 3.326, 7.651], [-12.96, 0.832, 7.651], [-0.0, 3.326, 7.651], [-11.52, 4.988, 8.779], [-12.96, 2.494, 8.779], [-8.64, 4.988, 8.779], [-10.08, 2.494, 8.779], [-5.76, 4.988, 8.779], [-7.2, 2.494, 8.779], [-2.88, 4.988, 8.779], [-4.32, 2.494, 8.779], [-0.0, 4.988, 8.779], [-1.44, 2.494, 8.779], [-11.52, 1.663, 9.905], [-12.96, 4.157, 9.905], [-8.64, 1.663, 9.905], [-10.08, 4.157, 9.905], [-5.76, 1.663, 9.905], [-7.2, 4.157, 9.905], [-2.88, 1.663, 9.905], [-4.32, 4.157, 9.905], [0.0, 1.663, 9.905], [-1.44, 4.157, 9.905], [-10.077, 0.837, 12.044], [-11.52, 3.329, 12.049], [-7.196, 0.837, 12.049], [-8.641, 3.333, 12.046], [-4.321, 0.834, 12.049], [-5.753, 3.324, 12.048], [-1.441, 0.839, 12.046], [-2.877, 3.331, 12.044], [-12.953, 0.83, 12.048], [0.004, 3.331, 12.049], [-11.51, 1.668, 14.202], [-12.954, 4.155, 14.206], [-8.635, 1.677, 14.198], [-10.081, 4.176, 14.197], [-5.754, 1.66, 14.206], [-7.184, 4.162, 14.19], [-2.881, 1.682, 14.197], [-4.31, 4.162, 14.202], [0.016, 1.668, 14.19], [-1.435, 4.171, 14.198], [-11.489, 5.001, 15.339], [-12.964, 2.473, 15.328], [-8.619, 5.002, 15.292], [-10.09, 2.526, 15.315], [-5.764, 4.967, 15.328], [-7.208, 2.503, 15.331], [-2.89, 5.02, 15.315], [-4.289, 2.507, 15.339], [-0.008, 4.997, 15.331], [-1.419, 2.507, 15.292], [-9.995, 0.889, 16.455], [-11.569, 3.34, 16.446], [-7.193, 0.826, 16.466], [-8.652, 3.366, 16.421], [-4.369, 0.846, 16.446], [-5.741, 3.276, 16.432], [-1.452, 0.872, 16.421], [-2.795, 3.384, 16.455], [-12.941, 0.782, 16.432], [0.007, 3.32, 16.466], [-15.554, 4.806, 18.707], [-13.19, 6.599, 18.744], [-18.047, 8.147, 18.724], [-22.781, 4.843, 18.704], [-20.342, 6.568, 18.696], [-25.089, 8.152, 18.748], [-15.581, 7.338, 18.704], [-13.143, 4.074, 18.696], [-17.889, 5.658, 18.748], [-22.754, 7.3, 18.707], [-20.39, 4.105, 18.744], [-25.247, 5.653, 18.724], [-16.755, 6.522, 20.818], [-14.361, 8.198, 20.823], [-19.161, 4.872, 20.82], [-23.954, 6.516, 20.822], [-21.561, 8.194, 20.815], [-26.363, 4.867, 20.822], [-14.362, 5.7, 20.815], [-26.361, 7.366, 20.82], [-16.754, 4.022, 20.822], [-21.561, 5.704, 20.823], [-19.164, 7.361, 20.822], [-23.955, 4.028, 20.818], [-15.558, 4.867, 22.917], [-13.158, 6.53, 22.917], [-17.958, 8.193, 22.917], [-22.758, 4.867, 22.917], [-20.358, 6.53, 22.917], [-25.158, 8.193, 22.917], [-15.558, 7.362, 22.917], [-13.158, 4.036, 22.917], [-17.958, 5.699, 22.917], [-22.758, 7.362, 22.917], [-20.358, 4.036, 22.917], [-25.158, 5.699, 22.917], [-16.758, 6.53, 25.0], [-14.358, 8.193, 25.0], [-19.158, 4.867, 25.0], [-23.958, 6.53, 25.0], [-21.558, 8.193, 25.0], [-26.358, 4.867, 25.0], [-14.358, 5.699, 25.0], [-26.358, 7.362, 25.0], [-16.758, 4.036, 25.0], [-21.558, 5.699, 25.0], [-19.158, 7.362, 25.0], [-23.958, 4.036, 25.0]]}, "notes_on_the_results": {"warnings": ["Some of the ceramic's atoms have moments in the joined cell, so its bare slab was relaxed with spin too, from those moments. That lowered it by 0.03 J/m², with moments that ended at up to 0.52 μB. The work to part allows for this, though only roughly, since the two cells' moments needn't be arranged alike. The ceramic's surface energy doesn't."]}, "run_times": ["search of a film's placings with PET-MAD (128 atoms): 89 s on 16 vCPUs (AMD EPYC).", "r²SCAN+rVV10 relaxation of a slab in our DFT code (128 atoms): 495 s on 60 vCPUs (AMD EPYC).", "r²SCAN+rVV10 relaxation of a slab in our DFT code, 7 runs (48 to 80 atoms): 33 to 1,979 s each on 16 vCPUs (AMD EPYC)."]}